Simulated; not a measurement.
{"formula": "ZrSBr", "space_group": "Pmmn", "property": "band gap", "method": {"name": "HSE06, without phonons or spin–orbit coupling", "program": "dft", "known_error": "In our tests HSE06 closed several narrow gaps, of up to 0.3 eV, and an optical one of 0.75 eV. A zero can also be false where the real crystal has a lower symmetry."}, "notes": ["The calculation keeps the crystal's symmetry, so it could miss a gap that needs orbitals or charges to order, or atoms to pair."], "values": {"band_gap_eV": 0.0}, "structure": {"origin_choice": 2, "cell": {"a": 3.721, "b": 5.064, "c": 7.714}, "sites": [["Zr", "2a", 0.25, 0.25, 0.1035], ["S", "2b", 0.25, 0.75, 0.1291], ["Br", "2b", 0.25, 0.75, 0.6377]], "relaxed_in": "r²SCAN+rVV10", "starting_structure": "a calculated one from the Alexandria database"}, "ground_state": {"method": "r²SCAN+rVV10", "program": "dft", "energy_above_hull_meV_per_atom": 0, "band_gap_eV": 0.0, "magnetic_order": "none"}, "run_times": {"this_property": ["HSE06 single point with band energies (6 atoms, 108 k-points, bands at 10 k-points): 2.1 min on 16 vCPUs (Intel Xeon Platinum 8488C)."]}}